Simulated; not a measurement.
{"formula": "C5H5NO3SZn", "space_group": "P2_1/c", "property": "band gap", "method": {"name": "HSE06, without phonons or spin–orbit coupling, but for the values that name the coupling", "program": "dft", "known_error": "In our tests on crystals other than halides to which it gave 4 to 6 eV, HSE06 missed 14 measured band gaps by 0.4 eV on average, nearly always too narrow, and 28 edges of absorption by as much, either way."}, "notes": ["Coordinates of k are in the reciprocal axes of the conventional cell."], "structure": {"cell": {"a": 5.027, "b": 7.706, "c": 17.409, "beta": 96.29}, "sites": [["N", "4e", 0.2258, 0.0898, 0.3026], ["H", "4e", 0.1167, 0.0566, 0.7192], ["H", "4e", 0.1197, 0.0459, 0.863], ["H", "4e", 0.2496, 0.1158, 0.0821], ["H", "4e", 0.4008, 0.7566, 0.3279], ["H", "4e", 0.4284, 0.7351, 0.185], ["Zn", "4e", 0.2095, 0.0791, 0.4191], ["C", "4e", 0.0388, 0.4834, 0.6744], ["C", "4e", 0.038, 0.4889, 0.7539], ["C", "4e", 0.2426, 0.1069, 0.144], ["C", "4e", 0.4234, 0.1756, 0.2732], ["C", "4e", 0.4382, 0.1866, 0.1945], ["O", "4e", 0.1698, 0.6222, 0.07], ["O", "4e", 0.2529, 0.6673, 0.9367], ["O", "4e", 0.43, 0.2729, 0.4572], ["S", "4e", 0.2697, 0.7593, 0.015]], "relaxed_in": "r²SCAN+rVV10", "starting_structure": "a measured one from the Crystallography Open Database"}, "values": {"band_gap_eV": 4.06, "gap_type": "indirect", "valence_top_at": "Γ", "conduction_bottom_at": "zone-boundary point k = (0.5, 0, 0)", "least_direct_gap_eV": 4.32, "least_direct_gap_at": "zone-boundary point k = (0.5, 0.5, 0)", "band_gap_with_spin_orbit_eV": 4.06}, "ground_state": {"method": "r²SCAN+rVV10", "program": "dft", "energy_above_hull_meV_per_atom": 263, "band_gap_eV": 2.97, "magnetic_order": "none"}, "notes_on_the_results": {"notes": ["Spin–orbit coupling doesn't change the gap in r²SCAN on this structure, and so is taken not to change HSE06's.", "The remaining notes are on the crystal's structure and ground state.", "Its volume ends 9% smaller and its cell's b ends 12% shorter than in the measured structure from which it began. The calculation leaves out thermal and zero-point expansion."]}, "run_times": {"this_property": ["HSE06 single point with band energies (64 atoms, 20 k-points, bands at 7 k-points): 52 s on 32 vCPUs (AMD EPYC).", "r²SCAN single point, 2 runs (64 atoms): 8 s (16 k-points) and 19 s (75 k-points) on 16 vCPUs (AMD EPYC).", "r²SCAN single point with band energies, 3 runs (64 atoms, 16 k-points): from 8 s (bands at 8 k-points) to 25 s (bands at 49 k-points) on 16 vCPUs (AMD EPYC), summing to 56 s.", "r²SCAN+SOC single point with band energies (64 atoms, 16 k-points, with a search for the band edges over many further k-points): 29 s on 16 vCPUs (AMD EPYC).", "Together these used 58 vCPU-minutes.", "Of these, the runs added for a study of the band edges with spin–orbit coupling (methods run: r²SCAN, r²SCAN+SOC) used 30 vCPU-minutes.", "A calculation may also rest on runs that weren't added for it."]}}